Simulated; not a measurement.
{"formula": "HfC", "space_group": "Fm-3m", "property": "relaxed structure and formation energy", "method": {"name": "r²SCAN", "program": "dft", "known_error": "On alloys and other crystals with few anions or none in our tests, it missed measured formation enthalpies by 0.05 eV per atom and volumes by 1.5% on average. Its competing phases and elements may have used one too. Put on one zero, their energies agreed within 0.13 meV per atom in nine of ten, but about one magnetic run in fifty ended in another state."}, "notes": ["A learned potential took the relaxation's first steps, and DFT finished it. No distortion of lower symmetry was looked for, except any that an order of spins or orbitals brings, so the crystal may be unstable against one.", "The values with spin–orbit coupling rest on a further run, with no atom moved. All the others leave it out.", "The hull is built from a list of measured and predicted phases of these elements, in the same method. Most of those were relaxed by a learned potential and then loosely by DFT, which in a few left the potential's cell as it was.", "In our tests the cohesive energies of 22 transition metals missed by 0.4 eV per atom on average, and a compound carries its elements' errors in proportion.", "The states at the Fermi level are averaged over about 0.1 eV.", "The formation energy is relative to hcp Hf and graphite."], "structure": {"cell": {"a": 4.641}, "sites": [["Hf", "4a", 0, 0, 0], ["C", "4b", 0.5, 0.5, 0.5]], "relaxed_in": "r²SCAN", "before_relaxation": {"source": "a calculated one from the Materials Project", "space_group": "Fm-3m", "cell": {"a": 4.634}, "sites": [["Hf", "4a", 0, 0, 0], ["C", "4b", 0.5, 0.5, 0.5]]}}, "values": {"formation_energy_eV_per_atom": -1.086, "energy_above_hull_meV_per_atom": 0, "cohesive_energy_eV_per_atom": 8.07, "band_gap_eV": 0.0, "states_at_fermi_level_per_eV_per_atom": 0.12, "unenhanced_sommerfeld_coefficient_mJ_per_K2_per_mol_of_atoms": 0.27, "density_g_per_cm3": 12.66, "volume_Å3_per_atom": 12.49, "magnetic_order": "none", "formation_energy_with_spin_orbit_eV_per_atom": -1.087, "band_gap_with_spin_orbit_eV": 0.0, "states_at_fermi_level_with_spin_orbit_per_eV_per_atom": 0.12, "dimensions_of_bonding": 3, "is_polar": false, "nearest_neighbours_Å": {"Hf–C": 2.32}, "neighbours": {"Hf": "6 C at 2.32 Å and 12 Hf at 3.28 Å [HfC₆ octahedron]", "C": "6 Hf at 2.32 Å"}, "lowest_mixture_of_other_formulas": [{"formula": "Hf10C9", "space_group": "C2/c", "share_of_atoms": 0.95, "formation_energy_eV_per_atom": -1.059, "structure_is_by_analogy": true}, {"formula": "C", "share_of_atoms": 0.05}], "energy_above_that_mixture_meV_per_atom": -79}, "measured": ["The measured enthalpy of formation is −1.078 ± 0.041 eV per atom, at 298 K, by combustion calorimetry, taken here to be of the form with space group Fm-3m (quoted by Ushakov et al., Materials, 2019).", "The measured bulk modulus is 242 GPa, at room temperature (quoted by Lu et al., Acta Materialia, 2007).", "The measured isotropic shear modulus is 195 GPa, at room temperature (quoted by Lu et al., Acta Materialia, 2007).", "The measured isotropic Young's modulus is 461 GPa, at room temperature (quoted by Lu et al., Acta Materialia, 2007).", "The measured isotropic Poisson's ratio is 0.166, at 298 K, on a sample of 5% porosity (quoted by Kral et al., Journal of Alloys and Compounds, 1998).", "The measured hardness is 26.1 GPa, on a bulk sample (quoted by Magnuson et al., arXiv:2112.14099, 2021).", "The measured melting point is 4255 K, close to the stoichiometric composition, by laser melting (quoted by Ushakov et al., Materials, 2019).", "The measured heat capacity is 19.05 J/(K·mol of atoms), at 298 K (quoted by Ushakov et al., Materials, 2019).", "The measured standard entropy is 20.05 J/(K·mol of atoms), at 298 K (quoted by Ushakov et al., Materials, 2019).", "The measured mean linear thermal expansion is 6.59 × 10⁻⁶/K, from 298 to 885 K, by interferometric dilatometry, on dense samples (Grisaffe, Journal of the American Ceramic Society, 1960).", "The measured resistivity is 37 μΩ cm, at an unstated temperature, on a bulk sample (quoted by Magnuson et al., arXiv:2112.14099, 2021).", "The measured elastic constants are C₁₁ = 500 GPa and C₄₄ = 180 GPa (quoted by Zeng et al., arXiv:1309.6516, 2013).", "A measured enthalpy of formation is usually for about 298 K, and from the elements in their standard states. It includes zero-point motion and the heat that the compound and its elements take up from 0 K, which a calculated formation energy leaves out.", "Measured: Sommerfeld coefficient 0.375 mJ/(K²·mol of atoms) (B1 (NaCl type)).", "Measured: cohesive energy 8.225 eV per atom (NaCl type).", "Measured: cohesive energy 1510 kJ/mol (B1).", "Measured: cohesive energy 380 kcal/mol.", "Measured: density 12.7 g/cm³ (ceramic, 298 K).", "Measured: density 12.6 g/cm³ (298 K).", "Measured: density 12.3 g/cm³ (rocksalt, 298 K).", "Measured: formation enthalpy -209.6 kJ/mol.", "Measured: formation enthalpy -219 kJ/mol (NaCl type).", "Measured: formation enthalpy -1.13 eV/atom (298 K)."], "notes_on_the_results": {"notes": ["Through its 6 C, Hf shares edges with 12 Hf, and corners with 6 Hf (Hf–C–Hf 180°).", "Learned potentials relaxed some other structures of this formula and put them higher, and DFT didn't calculate them. The nearest is in space group P6_3/mmc, and is estimated to lie about 225 meV per atom higher.", "The relaxed crystal is itself among the listed phases, one from the Materials Project, and the Materials Project or the COD lists a sample in its space group.", "No lower state came from starting with parallel spins.", "Its electrons could fill whole bands, but these overlap the next by at least 1.49 eV."]}, "run_times": {"relaxation_and_ground_state": ["r²SCAN single point, 4 runs (2 atoms): from 2 s (13×13×13 k-mesh, light settings) to 7 s (13×13×13 k-mesh, spin-polarised, light settings) on 4 vCPUs, summing to 18 s.", "r²SCAN relaxation, 2 runs (2 atoms, 4 steps): 5 s (15×15×15 k-mesh) and 15 s (20×20×20 k-mesh) on 4 vCPUs (Intel Xeon).", "r²SCAN single point with band energies (2 atoms, 12×12×12 k-mesh, bands at 256 k-points): 5 s on 4 vCPUs (AMD EPYC).", "r²SCAN single point with density of states (2 atoms, 5,488 k-points): 6 s on 4 vCPUs (Intel Xeon Platinum 8488C).", "r²SCAN+SOC single point with density of states (2 atoms, 5,488 k-points): 8 s on 4 vCPUs (Intel Xeon 6975P-C).", "Together these used 3.8 vCPU-minutes."]}}